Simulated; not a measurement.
{"formula": "BaPb2BrF5", "space_group": "P4/nmm", "property": "electronic permittivity and Born charges", "method": {"name": "HSE06 perturbation theory, with the ions held, on the structure from r²SCAN", "program": "dft", "known_error": "In our tests of HSE06 on 19 crystals without moments, the electronic permittivity was typically 2% from the measured one, and at worst 35% too low."}, "notes": ["Those differ slightly, which adds to the error of any difference between the runs, and can by itself fail a check.", "The indices and the reflectance, at normal incidence, hold well below the gap and above the vibrations, and the polarisability is by Clausius and Mossotti's relation. A single permittivity is a mean over directions, and the single index and the reflectance follow from the mean electronic permittivity. The principal indices are listed lowest first, and the birefringence is their spread.", "Tensors have x along a and y in the plane of a and b, and a Born tensor is that of the atom at its site's listed position, with a row for each direction of the field. An element's sites are numbered in the structure's order.", "The structure's stability wasn't tested in HSE06.", "The values leave out spin–orbit coupling.", "The remaining notes are on the crystal's structure and ground state.", "Without spin–orbit coupling, the gap in r²SCAN of a halide of Tl or Pb is typically about 10% too narrow.", "With spin–orbit coupling a gap in r²SCAN is usually too narrow, so it needn't be nearer the real one than the gap without."], "caution": "Some of these results are doubtful; see the notes after them.", "values": {"electronic_permittivity": 3.4, "refractive_index": 1.84, "principal_refractive_indices": [1.79, 1.872, 1.872], "birefringence": 0.082, "reflectance_below_the_gap": 0.088, "electronic_polarisability_Å3_per_formula_unit": 18.3, "electronic_permittivity_tensor": [[3.5, 0, 0], [0, 3.5, 0], [0, 0, 3.2]], "born_charges_e": [{"site": "Ba", "mean": 2.89, "tensor": [[2.68, 0, 0], [0, 2.68, 0], [0, 0, 3.31]]}, {"site": "Pb1", "mean": 3.23, "tensor": [[3.34, 0, 0], [0, 3.34, 0], [0, 0, 3.01]]}, {"site": "Pb2", "mean": 3.36, "tensor": [[3.59, 0, 0], [0, 3.59, 0], [0, 0, 2.91]]}, {"site": "Br", "mean": -1.61, "tensor": [[-1.83, 0, 0], [0, -1.83, 0], [0, 0, -1.16]]}, {"site": "F1", "mean": -1.48, "tensor": [[-1.17, 0, 0], [0, -1.17, 0], [0, 0, -2.09]]}, {"site": "F2", "mean": -1.6, "tensor": [[-1.65, -0.68, 0.14], [-0.68, -1.65, 0.14], [0.14, 0.14, -1.49]]}]}, "structure": {"origin_choice": 2, "cell": {"a": 5.954, "c": 9.731}, "sites": [["Ba", "2a", 0.75, 0.25, 0], ["Pb", "2c", 0.25, 0.25, 0.2752], ["Pb", "2c", 0.25, 0.25, 0.6795], ["Br", "2b", 0.75, 0.25, 0.5], ["F", "2c", 0.25, 0.25, 0.0387], ["F", "8j", 0.0156, 0.0156, 0.8137]], "relaxed_in": "r²SCAN", "starting_structure": "a calculated one from the Materials Project"}, "ground_state": {"method": "r²SCAN", "program": "dft", "energy_above_hull_meV_per_atom": 0, "magnetic_order": "none"}, "notes_on_the_results": {"notes": ["The field's k-mesh was a little too coarse. So HSE06's response is corrected by two thirds of the change that r²SCAN shows from that mesh to a converged one, since HSE06's electronic permittivity changed by about that share in our tests. Uncorrected, the mean electronic permittivity is 3.36."]}, "run_times": {"this_property": ["HSE06 single point (18 atoms, 8 k-points): 16 s on 16 vCPUs (AMD EPYC).", "HSE06 DFPT permittivity and Born charges with their ground state (18 atoms, 8 k-points): 4.2 min on 16 vCPUs (AMD EPYC).", "r²SCAN DFPT permittivity and Born charges with their ground state (18 atoms, 8 k-points): 73 s on 4 vCPUs (AMD EPYC).", "r²SCAN DFPT permittivity and Born charges with their ground state (18 atoms, 36 k-points, further k-points of its own for the field's response): 16 s on 16 vCPUs (AMD EPYC).", "Together these used 80 vCPU-minutes."]}}